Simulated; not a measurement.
{"material": "amorphous SiO₂/largely crystalline HfO₂ with an oxide layer of 75% Sr and 25% Ba", "family": "dipole layers between amorphous silica and largely crystalline hafnia", "design": {"dopant": "Ba", "codopant": "Sr", "share": 75}, "added_cations_1e14_per_cm2": {"Ba": 1.81, "Sr": 5.44}, "method": "Learned potentials made this structure. NEP89 quenched the two films, and PET-MAD relaxed them, and then, with every mass set to 25 u, melted the middle of the stack at 5000 K, held it at 3200 K for 4.5 ps, cooled it to 1400 K in 9 ps and then to 100 K, and relaxed it. r²SCAN at 500 eV (PAW, Γ point, dipole correction) then relaxed it for up to 12 steps, towards 0.12 eV/Å. Atoms tagged 0 stayed where the potentials put them, and those tagged 2 moved as one body. The undoped stacks' and crystalline oxides' values were calculated beforehand in the DFT code, with the same PAW files. A threshold shift is the vacuum step of a blank, which is the same stack with a layer of HfO₂, less this stack's.", "check_against_measurements": "This method missed its check: for six elements, differences between mean shifts were 0.32 V off, where 0.25 was allowed and predicting no change gives 0.44. That supports a large change's direction, and not its size. The other quantities are unchecked. No measured shift was compared for Ba. Measured with Sr alone, in other stacks: the most negative of five caps of unknown dose (Kirsch et al., Applied Physics Letters, 2008), whose shifts were 0.25 to 0.6 V in size (Sivasubramani et al., VLSI Symposium 2007).", "limits": "There is no silicon channel, gate metal or fixed charge, and the layer was put at the interface by hand. The potentials have no explicit long-range electrostatics. PET-MAD's energies favour large dipoles more than r²SCAN's do, so it probably exaggerates differences between layers. The slab's free faces can set its gap. The melt's height is fixed by an assumed volume for each oxide, which the added thickness mostly repeats.", "note": "This is one small glass. Its step scatters from glass to glass by 0.6 to 1.2 V, depending on the layer, so only the mean of many is a prediction. A state's shares are as the DFT code divides it among the atoms, and another division would give other shares.", "zero_of_the_shifts": "The blank only adds HfO₂ to HfO₂, which should shift nothing, yet its vacuum step lies 0.26 ± 0.05 V from that of the stack with no layer, for an unknown cause. So the zero of these shifts is unsure by about that much, and those from the blank were mostly more negative than the measured ones.", "threshold_shift_of_all_cells_V": {"mean": -1.08, "standard_error": 0.088, "cells": 127, "mean_from_the_stack_with_no_layer": -0.823}, "r2SCAN": {"vacuum_step_hafnia_less_silica_eV": -0.285, "slab_gap_eV": 3.918, "highest_filled_state_shares": {"O": 0.95, "Si": 0.0, "Hf": 0.05, "Sr": 0.0, "Ba": 0.0}, "lowest_empty_state_shares": {"O": 0.62, "Si": 0.09, "Hf": 0.03, "Sr": 0.16, "Ba": 0.1}, "threshold_shift_V": -1.544, "largest_force_left_eV_per_angstrom": 0.09, "dopants": {"Ba": {"effective_coordination_number": 3.86, "oxygen_bond_angstrom": 2.613, "share_of_its_oxygens_on_Si": 0.56, "share_of_its_oxygens_on_Hf": 0.44}, "Sr": {"effective_coordination_number": 5.23, "oxygen_bond_angstrom": 2.516, "share_of_its_oxygens_on_Si": 0.38, "share_of_its_oxygens_on_Hf": 0.62}}, "Si_O_Si_bridges": 45, "oxygens_on_one_Si": 6, "O_O_bonds": 0}, "structure_from_the_learned_potentials": {"cell_angstrom": [10.5, 10.5, 29.0], "elements": "O O Si O O Si O O O O Si Si O Si O O Si Si Si O Si O O O Si Si O O O O Si Si O O O O Si O O O O O Si O Si Si O Si O O O O Si O O O O O O O O Si O Si Si Si O O Si O O O O O Hf O O O O O O Hf Hf Hf Hf O Hf Hf O O O O O O O Hf O Hf O O O O O O Hf O Hf Hf O O Hf O Hf O O O O O Hf Hf Hf O O Hf O O O Hf O O O Hf Hf O O Hf O O O O Hf Hf O O Sr O O Ba O Sr O Ba Sr O O O Sr O Sr Sr", "tags": "1001110011011110011100101001010001101000000101000011000101100111111101012112212121111221111122222121122112221122212211111111222211122122121122221111111111111111", "positions_angstrom": [[8.585, 7.561, 11.332], [4.109, 6.675, 7.323], [1.584, 4.051, 7.846], [0.415, 7.715, 12.561], [6.64, 6.022, 11.454], [0.988, 4.999, 10.686], [2.352, 7.379, 5.569], [8.678, 5.124, 7.463], [6.784, 1.368, 10.943], [8.822, 3.57, 9.574], [1.629, 8.667, 6.29], [7.737, 6.73, 12.432], [3.125, 0.129, 12.831], [1.51, 8.924, 9.421], [7.212, 10.232, 14.678], [1.655, 8.47, 7.916], [7.398, 9.168, 8.379], [7.025, 9.524, 13.284], [10.177, 7.604, 11.147], [5.645, 2.598, 13.112], [3.836, 0.393, 6.148], [2.869, 3.189, 7.378], [4.281, 9.974, 10.368], [0.127, 3.354, 7.682], [3.13, 6.897, 11.258], [7.943, 5.652, 6.099], [7.91, 9.407, 5.279], [2.349, 7.741, 10.16], [6.96, 10.434, 7.459], [3.505, 1.996, 10.124], [5.672, 6.67, 7.742], [6.789, 10.482, 5.838], [5.194, 10.15, 5.598], [1.986, 10.45, 9.475], [8.232, 10.089, 12.314], [5.534, 3.272, 6.504], [4.1, 9.67, 11.964], [0.074, 8.82, 5.802], [6.182, 8.06, 8.438], [6.534, 6.389, 6.411], [7.602, 4.289, 5.226], [2.514, 9.981, 5.896], [3.943, 3.288, 6.148], [7.878, 9.812, 9.763], [9.007, 8.393, 6.005], [8.074, 0.397, 10.914], [3.984, 0.674, 7.753], [2.973, 6.073, 6.317], [8.116, 2.613, 7.129], [3.692, 1.853, 5.394], [2.108, 5.61, 11.768], [1.741, 4.358, 9.448], [9.042, 3.619, 7.977], [3.614, 4.779, 5.494], [7.008, 1.477, 5.194], [4.266, 5.989, 10.598], [8.846, 6.849, 5.452], [10.473, 6.178, 10.359], [0.16, 3.782, 11.494], [8.65, 8.45, 7.603], [5.913, 5.393, 8.71], [3.503, 0.622, 9.374], [9.419, 1.376, 10.901], [9.263, 3.008, 11.012], [6.505, 2.744, 11.778], [5.705, 5.308, 10.343], [3.706, 8.038, 12.274], [5.718, 3.749, 10.761], [7.038, 2.917, 5.963], [0.053, 8.836, 10.142], [1.665, 5.462, 7.068], [8.056, 3.29, 12.062], [0.504, 5.972, 23.8], [9.409, 4.633, 17.927], [2.643, 4.169, 19.646], [8.144, 7.713, 21.791], [5.424, 0.718, 21.986], [2.009, 3.235, 14.476], [8.188, 2.461, 23.746], [4.049, 9.511, 20.137], [0.498, 2.472, 23.805], [5.195, 9.687, 18.392], [2.726, 7.721, 19.648], [0.537, 5.944, 17.783], [5.448, 5.915, 18.507], [0.497, 9.474, 23.806], [6.896, 4.212, 23.373], [8.421, 7.661, 19.691], [9.538, 7.59, 17.983], [5.567, 9.874, 12.666], [4.335, 7.704, 18.35], [6.597, 3.926, 18.449], [8.144, 4.21, 21.788], [8.188, 9.458, 23.752], [5.423, 4.217, 21.983], [1.646, 7.723, 23.377], [0.174, 0.72, 21.989], [2.472, 0.661, 19.605], [2.894, 7.729, 21.79], [4.157, 2.648, 20.068], [6.219, 6.499, 16.795], [8.144, 0.709, 21.793], [5.423, 7.72, 21.985], [8.921, 2.423, 19.897], [5.082, 2.542, 18.246], [0.171, 7.722, 21.99], [4.308, 2.468, 22.272], [6.894, 7.713, 23.376], [0.127, 9.241, 15.781], [1.448, 0.54, 17.79], [1.644, 0.722, 23.38], [8.193, 5.957, 23.746], [9.559, 2.467, 22.275], [7.06, 9.002, 18.892], [5.747, 2.466, 23.8], [2.94, 9.474, 23.751], [1.543, 2.445, 19.823], [4.598, 2.75, 16.254], [8.257, 4.391, 19.551], [0.368, 9.389, 17.707], [2.881, 4.108, 15.982], [3.94, 0.8, 18.196], [9.293, 9.435, 20.221], [8.167, 0.51, 19.532], [2.895, 4.22, 21.787], [2.945, 5.972, 23.741], [2.942, 2.475, 23.749], [9.561, 5.966, 22.274], [9.202, 0.217, 17.898], [1.732, 7.758, 17.752], [4.071, 5.942, 20.191], [9.557, 9.469, 22.278], [6.893, 0.712, 23.378], [7.018, 6.152, 19.684], [5.751, 5.966, 23.797], [4.312, 5.969, 22.269], [9.462, 5.952, 20.209], [0.173, 4.217, 21.989], [1.5, 9.369, 19.736], [1.632, 4.095, 17.745], [1.649, 4.22, 23.375], [4.307, 9.47, 22.276], [5.746, 9.465, 23.804], [2.894, 0.726, 21.794], [7.674, 8.532, 16.338], [4.022, 5.398, 15.089], [4.046, 4.448, 18.083], [0.482, 10.112, 13.576], [1.58, 5.953, 19.562], [10.489, 2.377, 17.842], [6.426, 1.018, 18.666], [6.428, 4.646, 15.097], [4.929, 0.774, 14.864], [1.34, 5.799, 15.938], [5.151, 9.441, 16.45], [7.067, 7.892, 13.409], [3.558, 7.551, 16.009], [8.463, 5.749, 13.45], [0.371, 5.504, 13.838], [3.238, 2.804, 12.27]]}, "structure_after_r2SCAN": {"cell_angstrom": [10.5, 10.5, 29.0], "elements": "O O Si O O Si O O O O Si Si O Si O O Si Si Si O Si O O O Si Si O O O O Si Si O O O O Si O O O O O Si O Si Si O Si O O O O Si O O O O O O O O Si O Si Si Si O O Si O O O O O Hf O O O O O O Hf Hf Hf Hf O Hf Hf O O O O O O O Hf O Hf O O O O O O Hf O Hf Hf O O Hf O Hf O O O O O Hf Hf Hf O O Hf O O O Hf O O O Hf Hf O O Hf O O O O Hf Hf O O Sr O O Ba O Sr O Ba Sr O O O Sr O Sr Sr", "tags": "1001110011011110011100101001010001101000000101000011000101100111111101012112212121111221111122222121122112221122212211111111222211122122121122221111111111111111", "positions_angstrom": [[8.572, 7.499, 11.25], [4.109, 6.675, 7.323], [1.584, 4.051, 7.846], [0.4, 7.66, 12.499], [6.564, 6.058, 11.455], [0.988, 4.988, 10.655], [2.352, 7.379, 5.569], [8.678, 5.124, 7.463], [6.831, 1.342, 10.833], [8.798, 3.58, 9.563], [1.629, 8.667, 6.29], [7.727, 6.715, 12.389], [3.181, 0.054, 12.753], [1.518, 8.923, 9.423], [7.212, 10.267, 14.603], [1.655, 8.47, 7.916], [7.398, 9.168, 8.379], [7.082, 9.546, 13.215], [10.166, 7.568, 11.09], [5.637, 2.484, 13.01], [3.836, 0.393, 6.148], [2.869, 3.189, 7.378], [4.307, 9.909, 10.288], [0.127, 3.354, 7.682], [3.123, 6.858, 11.233], [7.943, 5.652, 6.099], [7.91, 9.407, 5.279], [2.36, 7.735, 10.147], [6.96, 10.434, 7.459], [3.56, 1.963, 10.124], [5.672, 6.67, 7.742], [6.789, 10.482, 5.838], [5.194, 10.15, 5.598], [1.993, 10.449, 9.484], [8.306, 10.103, 12.264], [5.534, 3.272, 6.504], [4.156, 9.607, 11.885], [0.074, 8.82, 5.802], [6.182, 8.06, 8.438], [6.534, 6.389, 6.411], [7.602, 4.289, 5.226], [2.514, 9.981, 5.896], [3.943, 3.288, 6.148], [7.922, 9.773, 9.749], [9.007, 8.393, 6.005], [8.133, 0.39, 10.86], [3.984, 0.674, 7.753], [2.973, 6.073, 6.317], [8.116, 2.613, 7.129], [3.692, 1.853, 5.394], [2.085, 5.597, 11.746], [1.764, 4.334, 9.44], [9.042, 3.619, 7.977], [3.614, 4.779, 5.494], [7.008, 1.477, 5.194], [4.216, 5.914, 10.549], [8.846, 6.849, 5.452], [10.487, 6.161, 10.275], [0.149, 3.78, 11.45], [8.65, 8.45, 7.603], [5.913, 5.393, 8.71], [3.522, 0.598, 9.369], [9.47, 1.371, 10.816], [9.268, 2.991, 10.982], [6.52, 2.683, 11.706], [5.687, 5.293, 10.334], [3.757, 7.983, 12.231], [5.77, 3.736, 10.724], [7.038, 2.917, 5.963], [0.054, 8.824, 10.119], [1.665, 5.462, 7.068], [8.067, 3.222, 12.048], [0.452, 5.796, 23.49], [9.311, 4.475, 17.596], [2.57, 3.996, 19.369], [8.092, 7.537, 21.481], [5.371, 0.542, 21.676], [1.827, 3.083, 14.308], [8.136, 2.286, 23.436], [4.011, 9.347, 19.825], [0.446, 2.296, 23.495], [5.14, 9.5, 18.082], [2.675, 7.561, 19.362], [0.46, 5.799, 17.583], [5.371, 5.733, 18.227], [0.444, 9.299, 23.497], [6.844, 4.037, 23.063], [8.348, 7.488, 19.398], [9.461, 7.421, 17.681], [5.643, 9.811, 12.524], [4.267, 7.525, 18.051], [6.514, 3.761, 18.133], [8.092, 4.035, 21.478], [8.136, 9.282, 23.442], [5.371, 4.042, 21.673], [1.594, 7.547, 23.068], [0.121, 0.544, 21.679], [2.441, 0.505, 19.306], [2.842, 7.553, 21.481], [4.089, 2.451, 19.758], [6.143, 6.322, 16.518], [8.092, 0.534, 21.483], [5.371, 7.545, 21.675], [8.827, 2.253, 19.562], [5.015, 2.359, 17.956], [0.119, 7.547, 21.681], [4.256, 2.292, 21.962], [6.842, 7.537, 23.066], [0.142, 9.064, 15.544], [1.391, 0.385, 17.51], [1.592, 0.547, 23.071], [8.141, 5.781, 23.436], [9.507, 2.291, 21.965], [7.003, 8.836, 18.595], [5.695, 2.29, 23.49], [2.887, 9.298, 23.441], [1.482, 2.271, 19.541], [4.502, 2.611, 15.98], [8.181, 4.222, 19.234], [0.305, 9.237, 17.482], [2.793, 3.968, 15.761], [3.89, 0.613, 17.844], [9.25, 9.255, 19.896], [8.093, 0.329, 19.227], [2.842, 4.045, 21.477], [2.892, 5.797, 23.431], [2.89, 2.3, 23.439], [9.509, 5.791, 21.964], [9.142, 0.06, 17.61], [1.65, 7.593, 17.52], [4.021, 5.766, 19.888], [9.505, 9.294, 21.968], [6.841, 0.537, 23.068], [6.951, 5.975, 19.39], [5.698, 5.79, 23.487], [4.259, 5.794, 21.959], [9.411, 5.776, 19.873], [0.121, 4.042, 21.679], [1.46, 9.226, 19.468], [1.53, 3.94, 17.506], [1.597, 4.044, 23.066], [4.255, 9.294, 21.966], [5.694, 9.29, 23.494], [2.842, 0.551, 21.484], [7.617, 8.314, 16.066], [3.935, 5.179, 14.749], [3.955, 4.279, 17.783], [0.516, 10.11, 13.462], [1.522, 5.789, 19.327], [10.417, 2.21, 17.563], [6.362, 0.844, 18.334], [6.384, 4.42, 14.934], [4.856, 0.608, 14.742], [1.355, 5.677, 15.752], [5.108, 9.201, 16.148], [7.166, 7.92, 13.375], [3.468, 7.366, 15.7], [8.423, 5.698, 13.386], [0.305, 5.421, 13.734], [3.254, 2.799, 12.257]]}, "run_times": ["melt and quench of 2 cells with the learned potential PET-MAD, 64 runs (160 atoms): 2,636 to 7,212 s each on 4 vCPUs (AMD EPYC, Intel Xeon).", "r²SCAN relaxation, 127 runs (160 atoms): 93 to 1,221 s each on 16 vCPUs (AMD EPYC, Intel Xeon).", "HSE06 single point, 4 runs (160 atoms): 686 to 1,504 s each on 16 vCPUs (AMD EPYC, Intel Xeon)."]}